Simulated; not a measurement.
{"formula": "Sr(BF4)F", "space_group": "C2/c", "property": "effective masses", "method": {"name": "r²SCAN without spin–orbit coupling or phonons, as the bare bands' conductivity masses, averaged over each edge's carriers at 300 K", "program": "The DFT code and BoltzTraP2 26.3.1", "known_error": "In our tests against HSE06 with spin–orbit coupling, r²SCAN's mean masses were 8% off for the electrons of 12 semiconductors and 13% off for the holes of nine, which were mostly too light."}, "notes": ["A carrier's mass is the harmonic mean over directions.", "The distance to the next band is the least at one k-point, among the states within 0.1 eV of the edge.", "Values are capped at 50 mₑ. A heavier mass is only rough, and the interpolation's noise can make it far too light.", "The remaining notes are on the crystal's structure and ground state.", "The gap of a halide in r²SCAN is typically 25 to 35% too narrow, by our tests."], "values": {"electron_mass_mₑ": 0.67, "electron_masses_by_direction_mₑ": {"at 2° from [101]": 0.72, "across that direction": 0.65}, "electron_density_of_states_mass_mₑ": 0.67, "effective_density_of_conduction_states_at_300_K_per_cm3": 1.4e+19, "conduction_bottom_at": "Γ", "distance_to_the_next_conduction_band_eV": 1.74, "hole_mass_mₑ": 2.2, "hole_masses_by_direction_mₑ": {"across the main axis": "over 50", "along the main axis": 0.72}, "hole_density_of_states_mass_mₑ": 14, "effective_density_of_valence_states_at_300_K_per_cm3": 1.3e+21, "valence_top_at": "Γ", "distance_to_the_next_valence_band_eV": 0.14}, "structure": {"cell": {"a": 8.588, "b": 7.934, "c": 8.4, "beta": 117.6}, "sites": [["Sr", "4c", 0.25, 0.25, 0], ["B", "4e", 0, 0.1382, 0.25], ["F", "4e", 0, 0.6653, 0.25], ["F", "8f", 0.0869, 0.2388, 0.1799], ["F", "8f", 0.1227, 0.0357, 0.3872]], "relaxed_in": "r²SCAN", "starting_structure": "a calculated one from the Alexandria database"}, "ground_state": {"method": "r²SCAN", "program": "dft", "energy_above_hull_meV_per_atom": 99, "magnetic_order": "none"}, "notes_on_the_results": {"notes": ["Holes, whose edge lies at Γ: 20000 mₑ across the main axis and 0.72 along it, with a harmonic mean of 2.16. Their density-of-states mass, with all bands and valleys, is 13.7 mₑ. At the edge's own wavevector, the next band lies 0.23 eV lower. Among the states within 0.1 eV of the edge, that vertical distance falls to about 0.14 eV."]}, "run_times": {"this_property": ["r²SCAN single point with band energies, 5 runs (14 atoms, 36 k-points): from 7 s (bands at 70 k-points) to 13 s (bands at 320 k-points) on 16 vCPUs (AMD EPYC), summing to 50 s.", "BoltzTraP2, band interpolation and Boltzmann transport (14 atoms, 6 bands, 595 irreducible k-points): 7 s on 4 vCPUs (AMD EPYC).", "Together these used 14 vCPU-minutes."]}}